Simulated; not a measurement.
{"material": "amorphous SiO₂/largely crystalline HfO₂ with an oxide layer of 75% Yb and 25% Sr", "family": "dipole layers between amorphous silica and largely crystalline hafnia", "design": {"dopant": "Yb", "codopant": "Sr", "share": 25}, "added_cations_1e14_per_cm2": {"Sr": 1.81, "Yb": 5.44}, "method": "Learned potentials made this structure. NEP89 quenched the two films, and PET-MAD relaxed them, and then, with every mass set to 25 u, melted the middle of the stack at 5000 K, held it at 3200 K for 4.5 ps, cooled it to 1400 K in 9 ps and then to 100 K, and relaxed it. r²SCAN in VASP at 420 eV (PAW, Γ point, dipole correction) then relaxed it for up to 12 steps, towards 0.12 eV/Å. Atoms tagged 0 stayed where the potentials put them, and those tagged 2 moved as one body. A threshold shift is the vacuum step of a blank, which is the same stack with a layer of HfO₂, less this stack's. The learned potential is poor for open 4f shells, so it melted Lu in place of Yb, and only the DFT relaxation tells the two apart. There Yb is trivalent, with its 4f electrons held in the core, so their levels are left out of the gap. Our DFT code has no PAW file of Eu, Gd or Yb with 4f in the core, so VASP calculated these cells. The undoped ones are our DFT code's.", "check_against_measurements": "This method missed its check: for six elements, differences between mean shifts were 0.32 V off, where 0.25 was allowed and predicting no change gives 0.44. That supports a large change's direction, and not its size. The other quantities are unchecked. Measured with Sr alone, in other stacks: the most negative of five caps of unknown dose (Kirsch et al., Applied Physics Letters, 2008), whose shifts were 0.25 to 0.6 V in size (Sivasubramani et al., VLSI Symposium 2007). No measured shift was compared for Yb.", "limits": "There is no silicon channel, gate metal or fixed charge, and the layer was put at the interface by hand. The potentials have no explicit long-range electrostatics. PET-MAD's energies favour large dipoles more than r²SCAN's do, so it probably exaggerates differences between layers. The slab's free faces can set its gap. The melt's height is fixed by an assumed volume for each oxide, which the added thickness mostly repeats.", "note": "This is one small glass. Its step scatters from glass to glass by 0.6 to 1.2 V, depending on the layer, so only the mean of many is a prediction. A state's shares are of its weight inside VASP's PAW spheres, and another division would give other shares.", "zero_of_the_shifts": "The blank only adds HfO₂ to HfO₂, which should shift nothing, yet its vacuum step lies 0.26 ± 0.05 V from that of the stack with no layer, for an unknown cause. So the zero of these shifts is unsure by about that much, and those from the blank were mostly more negative than the measured ones.", "threshold_shift_of_all_cells_V": {"mean": -0.468, "standard_error": 0.078, "cells": 127, "mean_from_the_stack_with_no_layer": -0.205}, "r2SCAN": {"vacuum_step_hafnia_less_silica_eV": -0.714, "slab_gap_eV": 3.574, "highest_filled_state_shares": {"Si": 0.0, "O": 0.94, "Hf": 0.05, "Yb": 0.01, "Sr": 0.0}, "lowest_empty_state_shares": {"Si": 0.0, "O": 0.2, "Hf": 0.8, "Yb": 0.0, "Sr": 0.0}, "threshold_shift_V": -0.447, "largest_force_left_eV_per_angstrom": 0.113, "dopants": {"Sr": {"effective_coordination_number": 5.96, "oxygen_bond_angstrom": 2.555, "share_of_its_oxygens_on_Si": 0.5, "share_of_its_oxygens_on_Hf": 0.67}, "Yb": {"effective_coordination_number": 5.29, "oxygen_bond_angstrom": 2.193, "share_of_its_oxygens_on_Si": 0.54, "share_of_its_oxygens_on_Hf": 0.54}}, "Si_O_Si_bridges": 40, "oxygens_on_one_Si": 16, "O_O_bonds": 0}, "structure_from_the_learned_potentials": {"cell_angstrom": [10.5, 10.5, 30.0], "elements": "Si Si O O Si O Si O Si Si O O O O O O Si O O Si O O Si O O O O O Si O O O O Si O O Si Si O O Si O Si Si O O Si Si O O O O O O Si O O O O O O O Si O O Si O Si Si O O Si O O O O O O Hf O Hf O O O Hf O O O O O O O Hf O O Hf O O O Hf O Hf Hf Hf Hf O Hf O Hf Hf O Hf O O O O O Hf O O Hf Hf O O Hf Hf O O O O O O O O O Hf Hf O O O Hf O Hf Hf Yb O Sr Yb Yb O O Yb Yb O O Yb O O O O O Sr O", "tags": "0101000011100001110111100100111111100110000111000101011000111001111011102221111221112111112212221111212212212112212121122121211112111222112111121111111111111111111", "positions_angstrom": [[4.026, 0.804, 6.444], [1.752, 6.64, 15.983], [7.85, 9.579, 5.598], [7.271, 6.828, 10.395], [6.425, 9.243, 6.355], [7.815, 1.216, 8.811], [9.622, 6.257, 6.273], [5.628, 2.714, 9.091], [4.228, 7.435, 11.044], [2.497, 2.523, 11.258], [2.761, 8.111, 11.098], [0.784, 2.546, 5.753], [5.471, 4.987, 5.804], [0.204, 5.222, 5.572], [9.85, 6.064, 7.892], [4.865, 7.404, 9.525], [6.987, 2.16, 9.943], [0.043, 8.109, 10.766], [6.724, 6.075, 7.865], [6.152, 6.409, 9.32], [10.354, 4.584, 10.026], [3.768, 3.462, 10.66], [10.479, 5.016, 14.523], [9.876, 7.841, 5.926], [8.093, 5.905, 5.763], [2.692, 10.141, 14.34], [2.8, 4.302, 5.692], [1.184, 4.244, 7.765], [6.963, 7.193, 11.966], [6.412, 1.235, 11.231], [1.486, 6.632, 9.237], [2.098, 1.688, 9.92], [9.121, 4.215, 14.443], [4.637, 3.889, 9.342], [5.571, 5.037, 9.99], [3.598, 0.368, 7.977], [8.024, 10.09, 8.721], [1.491, 8.105, 10.004], [3.954, 6.014, 11.724], [4.524, 2.376, 6.288], [1.084, 0.961, 6.056], [5.212, 10.276, 5.971], [9.383, 9.387, 6.167], [9.458, 0.788, 13.239], [0.096, 5.663, 13.028], [3.076, 1.514, 12.381], [1.238, 4.073, 6.154], [2.177, 0.593, 8.766], [4.113, 4.438, 7.945], [5.149, 0.475, 13.51], [6.049, 7.687, 5.957], [1.789, 9.558, 9.335], [2.629, 0.649, 5.575], [8.349, 9.53, 10.202], [6.452, 1.317, 12.878], [6.734, 9.429, 7.958], [9.28, 9.691, 7.773], [1.032, 0.646, 7.644], [7.712, 3.392, 10.648], [3.687, 2.846, 19.826], [8.255, 8.067, 12.356], [10.432, 10.447, 5.474], [4.257, 4.004, 6.387], [7.79, 0.596, 13.526], [6.396, 2.868, 13.36], [9.286, 8.913, 11.388], [1.492, 3.581, 11.849], [0.467, 5.274, 8.785], [3.567, 0.951, 13.841], [9.928, 9.981, 12.391], [3.539, 1.99, 15.041], [6.55, 6.152, 6.27], [5.53, 9.793, 23.714], [7.996, 8.374, 22.371], [2.98, 9.917, 23.827], [1.491, 10.312, 19.985], [6.648, 1.037, 18.354], [0.293, 1.213, 21.888], [5.598, 9.393, 18.29], [0.003, 9.944, 23.87], [9.832, 1.37, 23.517], [7.487, 6.257, 16.199], [1.56, 0.19, 17.321], [5.556, 9.422, 16.375], [9.598, 4.708, 23.384], [2.451, 5.531, 16.935], [0.101, 6.206, 15.74], [8.266, 6.52, 20.587], [5.326, 5.316, 21.653], [0.228, 4.817, 21.71], [3.091, 6.574, 23.755], [8.02, 4.522, 22.2], [10.109, 1.165, 19.84], [0.595, 3.033, 23.664], [8.464, 6.4, 23.845], [6.751, 9.978, 22.144], [4.256, 0.463, 18.897], [1.286, 2.556, 19.934], [4.243, 5.394, 18.948], [3.354, 3.878, 15.642], [5.559, 1.318, 21.908], [4.325, 7.012, 20.09], [4.235, 8.256, 23.265], [1.924, 3.029, 22.138], [9.009, 7.404, 16.817], [2.747, 8.283, 21.851], [1.636, 9.98, 22.221], [7.778, 8.785, 17.801], [4.286, 1.07, 23.518], [2.501, 1.361, 18.735], [7.508, 2.719, 16.235], [9.657, 8.049, 23.422], [0.404, 6.46, 23.726], [9.268, 9.964, 20.344], [2.825, 4.821, 21.91], [9.46, 1.32, 17.986], [5.812, 1.76, 24.526], [2.411, 4.486, 18.859], [3.938, 4.343, 13.719], [8.682, 2.98, 24.226], [6.961, 6.348, 22.327], [9.356, 4.824, 19.977], [8.07, 0.89, 22.796], [6.305, 3.482, 19.178], [4.354, 4.957, 23.419], [8.286, 8.402, 19.723], [5.166, 4.541, 16.219], [5.384, 8.09, 21.603], [8.935, 2.805, 20.141], [3.511, 3.034, 23.588], [2.541, 6.831, 14.588], [9.925, 7.633, 18.627], [8.307, 4.742, 18.265], [5.583, 6.786, 23.701], [2.765, 1.165, 21.996], [1.718, 6.484, 22.156], [5.404, 1.868, 19.817], [6.647, 9.776, 20.189], [6.043, 4.313, 24.206], [0.486, 4.934, 18.953], [0.997, 9.952, 15.627], [0.31, 8.191, 21.851], [7.922, 2.655, 18.126], [6.872, 2.827, 23.286], [7.093, 4.348, 15.041], [5.491, 8.039, 11.997], [7.88, 0.198, 16.109], [5.371, 4.374, 12.204], [9.565, 3.991, 11.79], [6.756, 5.876, 12.89], [2.608, 2.992, 17.458], [6.17, 5.379, 17.966], [2.244, 5.368, 12.878], [9.692, 2.053, 12.358], [9.734, 8.906, 15.783], [1.556, 8.401, 18.894], [10.232, 0.722, 14.667], [3.766, 8.468, 18.854], [1.672, 8.111, 16.675], [1.426, 4.278, 14.741], [2.209, 6.608, 20.046], [4.536, 8.415, 14.55], [6.072, 7.351, 19.009]]}, "structure_after_r2SCAN": {"cell_angstrom": [10.5, 10.5, 30.0], "elements": "Si Si O O Si O Si O Si Si O O O O O O Si O O Si O O Si O O O O O Si O O O O Si O O Si Si O O Si O Si Si O O Si Si O O O O O O Si O O O O O O O Si O O Si O Si Si O O Si O O O O O O Hf O Hf O O O Hf O O O O O O O Hf O O Hf O O O Hf O Hf Hf Hf Hf O Hf O Hf Hf O Hf O O O O O Hf O O Hf Hf O O Hf Hf O O O O O O O O O Hf Hf O O O Hf O Hf Hf Yb O Sr Yb Yb O O Yb Yb O O Yb O O O O O Sr O", "tags": "0101000011100001110111100100111111100110000111000101011000111001111011102221111221112111112212221111212212212112212121122121211112111222112111121111111111111111111", "positions_angstrom": [[4.026, 0.804, 6.444], [1.749, 6.665, 15.853], [7.85, 9.579, 5.598], [7.292, 6.824, 10.374], [6.425, 9.243, 6.355], [7.815, 1.216, 8.811], [9.622, 6.257, 6.273], [5.628, 2.714, 9.091], [4.254, 7.461, 11.005], [2.485, 2.531, 11.233], [2.781, 8.12, 11.064], [0.784, 2.546, 5.753], [5.471, 4.987, 5.804], [0.204, 5.222, 5.572], [9.85, 6.064, 7.892], [4.884, 7.42, 9.486], [6.985, 2.16, 9.926], [0.049, 8.091, 10.725], [6.724, 6.075, 7.865], [6.163, 6.411, 9.311], [10.328, 4.592, 10.014], [3.761, 3.478, 10.647], [10.497, 5.034, 14.419], [9.876, 7.841, 5.926], [8.093, 5.905, 5.763], [2.689, 10.148, 14.254], [2.8, 4.302, 5.692], [1.184, 4.244, 7.765], [6.987, 7.184, 11.944], [6.402, 1.217, 11.182], [1.504, 6.617, 9.225], [2.087, 1.71, 9.889], [9.152, 4.204, 14.273], [4.638, 3.888, 9.334], [5.572, 5.041, 9.968], [3.598, 0.368, 7.977], [8.024, 10.09, 8.721], [1.499, 8.099, 9.982], [3.998, 6.04, 11.682], [4.524, 2.376, 6.288], [1.084, 0.961, 6.056], [5.212, 10.276, 5.971], [9.383, 9.387, 6.167], [9.472, 0.794, 13.142], [0.118, 5.715, 12.94], [3.077, 1.508, 12.327], [1.238, 4.073, 6.154], [2.177, 0.593, 8.766], [4.113, 4.438, 7.945], [5.155, 0.464, 13.44], [6.049, 7.687, 5.957], [1.791, 9.559, 9.326], [2.629, 0.649, 5.575], [8.345, 9.512, 10.195], [6.456, 1.305, 12.821], [6.734, 9.429, 7.958], [9.28, 9.691, 7.773], [1.032, 0.646, 7.644], [7.676, 3.41, 10.645], [3.693, 2.854, 19.659], [8.284, 8.041, 12.344], [10.432, 10.447, 5.474], [4.257, 4.004, 6.387], [7.809, 0.592, 13.437], [6.395, 2.856, 13.306], [9.3, 8.891, 11.363], [1.471, 3.586, 11.812], [0.467, 5.274, 8.785], [3.582, 0.952, 13.781], [9.961, 9.96, 12.351], [3.575, 2.003, 14.97], [6.55, 6.152, 6.27], [5.539, 9.791, 23.501], [8.004, 8.372, 22.159], [2.989, 9.915, 23.614], [1.48, 10.318, 19.803], [6.631, 1.04, 18.168], [0.314, 1.205, 21.691], [5.582, 9.414, 18.121], [0.012, 9.942, 23.657], [9.84, 1.368, 23.304], [7.532, 6.251, 16.071], [1.54, 0.246, 17.165], [5.555, 9.438, 16.215], [9.608, 4.705, 23.172], [2.48, 5.58, 16.807], [0.101, 6.219, 15.636], [8.267, 6.516, 20.386], [5.336, 5.316, 21.454], [0.237, 4.824, 21.516], [3.1, 6.572, 23.542], [8.029, 4.52, 21.988], [10.126, 1.132, 19.66], [0.604, 3.031, 23.451], [8.473, 6.398, 23.632], [6.76, 9.976, 21.931], [4.241, 0.48, 18.695], [1.3, 2.564, 19.765], [4.263, 5.405, 18.793], [3.372, 3.894, 15.534], [5.568, 1.316, 21.696], [4.338, 7.034, 19.896], [4.244, 8.254, 23.053], [1.934, 3.027, 21.925], [9.016, 7.442, 16.658], [2.756, 8.281, 21.638], [1.645, 9.978, 22.008], [7.768, 8.785, 17.633], [4.296, 1.068, 23.305], [2.505, 1.402, 18.556], [7.554, 2.739, 16.099], [9.666, 8.047, 23.209], [0.413, 6.458, 23.513], [9.234, 9.976, 20.189], [2.834, 4.819, 21.698], [9.428, 1.263, 17.833], [5.821, 1.758, 24.313], [2.414, 4.532, 18.718], [3.926, 4.345, 13.621], [8.691, 2.978, 24.013], [6.97, 6.346, 22.115], [9.359, 4.81, 19.809], [8.079, 0.888, 22.584], [6.303, 3.462, 19.008], [4.363, 4.955, 23.207], [8.282, 8.401, 19.542], [5.193, 4.551, 16.092], [5.394, 8.087, 21.405], [8.982, 2.788, 19.958], [3.52, 3.032, 23.376], [2.522, 6.849, 14.448], [9.929, 7.678, 18.458], [8.31, 4.704, 18.124], [5.592, 6.784, 23.489], [2.774, 1.163, 21.784], [1.727, 6.482, 21.944], [5.391, 1.861, 19.627], [6.631, 9.78, 19.987], [6.052, 4.311, 23.993], [0.484, 4.936, 18.788], [0.982, 9.984, 15.495], [0.322, 8.18, 21.642], [7.936, 2.636, 17.987], [6.881, 2.825, 23.074], [7.128, 4.365, 14.93], [5.528, 8.052, 11.958], [7.861, 0.209, 15.974], [5.385, 4.36, 12.144], [9.543, 3.989, 11.777], [6.77, 5.852, 12.843], [2.611, 3.037, 17.315], [6.194, 5.373, 17.842], [2.252, 5.392, 12.768], [9.674, 2.022, 12.203], [9.732, 8.928, 15.612], [1.566, 8.416, 18.726], [10.255, 0.782, 14.564], [3.765, 8.477, 18.665], [1.659, 8.145, 16.528], [1.442, 4.303, 14.646], [2.223, 6.608, 19.842], [4.501, 8.4, 14.44], [6.081, 7.363, 18.849]]}, "run_times": ["melt and quench of 2 cells with the learned potential PET-MAD, 64 runs (163 atoms): 2,283 to 5,986 s each on 4 vCPUs (AMD EPYC, Intel Xeon).", "r²SCAN relaxation in VASP, 127 runs (163 atoms): 1,312 to 5,011 s each on 16 vCPUs (AMD EPYC, Intel Xeon).", "HSE06 single point in VASP, 4 runs (163 atoms): 970 to 1,998 s each on 16 vCPUs (AMD EPYC)."]}